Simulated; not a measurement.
{"material": "PtTeSe on PtSe₂", "family": "stacked monolayers of transition-metal dichalcogenides", "design": {"first": "PtSe2", "second": "PtTeSe"}, "what": "The band offsets of one monolayer on another. The barrier for an electron is the second sheet's conduction edge less the first's, and for a hole the first's valence edge less the second's. Where a sheet's two faces are of different elements, the one named last faces the other sheet. A polar sheet's free structure may be given either way up. No sheet's stability was tested. Structures are Cartesian, in Å.", "method": "Each free sheet is relaxed in r²SCAN+rVV10 within its structure type, after a rough relaxation in PBEsol. Its band edges against the vacuum are HSE06's, with r²SCAN's shift by spin–orbit coupling. A slightly strained common cell, relaxed in r²SCAN+rVV10, adds the dipole that joining makes. It stands for a twisted or incommensurate stack, on which the spacing and binding depend. The sheets' mixing of states and screening of each other are left out, as are excitons, and an alloy is one ordered cell. All is in VASP, without spin polarisation.", "check_against_measurements": {"summary": "Five measured barriers for electrons, all between dichalcogenides of Mo, W or Pt, were missed by 0.07 eV on average, and the difference between two that share a sheet by 0.13 eV, against 0.29 for predicting no change. Three are differences of excitons' energies that neglect their binding, so are probably too small (Baranowski 2017, Catanzaro 2023, Zhao 2024), one is converted from a valence offset (Li 2021, with Goryca 2019's gaps), and the only one from tunnelling spectra was missed by 0.26 eV (Zhang 2025). No polar sheet, no sheet of Zr, Hf or Pd, and no gap or binding energy was checked.", "properties": {"barrier for electrons": {"bar": "missed, with only five measured junctions and four independent changes, where it asks for six of each (their error in a change was 0.13 eV, against 0.29 for predicting none)", "least_change_taken_as_resolved": "0.3 eV"}}, "failed": {"barrier for holes": "an error in a change of 1.12 eV, against a bar of 0.35 and 1.07 for predicting no change, mostly through three doubtful measurements among nine"}}, "caution": "Some of these results are doubtful; see the notes after them.", "first": {"name": "PtSe2", "formula": "PtSe2", "structure_type": "octahedra, like CdI₂", "edges_against_the_facing_vacuum_eV": {"r2SCAN": {"valence": -5.928, "conduction": -4.34}, "HSE06": {"valence": -6.099, "conduction": -4.167}, "HSE06_with_spin_orbit_shift": {"valence": -5.895, "conduction": -4.154}}, "edges_in_this_cell's_zone": ["Γ", "0.49 Å⁻¹ from Γ"], "gap_eV": 1.741, "least_direct_gap_eV": 2.075, "vacuum_rise_from_far_to_facing_side_eV": 0.0, "before_relaxing": {"symbols": ["Se", "Pt", "Se"], "cell": [[3.6608, 0.0, 0.0], [-1.8304, 3.170346, 0.0], [0.0, 0.0, 16.888908]], "positions": [[-0.0, 2.113564, 7.0], [0.0, 0.0, 8.444454], [1.8304, 1.056782, 9.888908]]}, "relaxed": {"symbols": ["Se", "Pt", "Se"], "cell": [[3.688999, 0.0, 0.0], [-1.844499, 3.194767, 0.0], [0.0, 0.0, 16.65252]], "positions": [[-0.0, 2.129845, 7.0], [-0.0, 0.0, 8.32626], [1.844499, 1.064922, 9.65252]]}}, "second": {"name": "PtTeSe", "formula": "PtTeSe", "structure_type": "octahedra, like CdI₂", "edges_against_the_facing_vacuum_eV": {"r2SCAN": {"valence": -5.848, "conduction": -4.722}, "HSE06": {"valence": -5.997, "conduction": -4.565}, "HSE06_with_spin_orbit_shift": {"valence": -5.727, "conduction": -4.596}}, "edges_in_this_cell's_zone": ["Γ", "0.82 Å⁻¹ from Γ"], "gap_eV": 1.131, "least_direct_gap_eV": 1.656, "vacuum_rise_from_far_to_facing_side_eV": 0.883, "before_relaxing": {"symbols": ["Se", "Pt", "Te"], "cell": [[3.6608, 0.0, 0.0], [-1.8304, 3.170346, 0.0], [0.0, 0.0, 17.188142]], "positions": [[-0.0, 2.113564, 7.0], [0.0, 0.0, 8.444454], [1.8304, 1.056782, 10.188142]]}, "relaxed": {"symbols": ["Se", "Pt", "Te"], "cell": [[3.832608, 0.0, 0.0], [-1.916304, 3.319136, 0.0], [0.0, 0.0, 16.727501]], "positions": [[-0.0, 2.212757, 7.0], [-0.0, 0.0, 8.309944], [1.916304, 1.106379, 9.727501]]}}, "alignment": "type I, with both carriers lowest in PtTeSe", "barriers_from_first_into_second_eV": {"electron": -0.333, "hole": -0.276}, "stack": {"principal_strains": [[-0.0009, -0.0009], [0.0009, 0.0009]], "spacing_A": 3.33, "rigid_binding_meV_per_A2": 15.49, "rise_of_second_sheet_by_the_dipole_eV": 0.108, "before_relaxing": {"symbols": ["Se", "Pt", "Se", "Se", "Pt", "Se", "Se", "Pt", "Se", "Se", "Pt", "Se", "Se", "Pt", "Se", "Se", "Pt", "Se", "Se", "Pt", "Se", "Se", "Pt", "Se", "Se", "Pt", "Se", "Se", "Pt", "Se", "Se", "Pt", "Se", "Se", "Pt", "Se", "Se", "Pt", "Se", "Se", "Pt", "Te", "Se", "Pt", "Te", "Se", "Pt", "Te", "Se", "Pt", "Te", "Se", "Pt", "Te", "Se", "Pt", "Te", "Se", "Pt", "Te", "Se", "Pt", "Te", "Se", "Pt", "Te", "Se", "Pt", "Te", "Se", "Pt", "Te", "Se", "Pt", "Te"], "cell": [[13.288715, 0.0, 0.0], [-6.644358, 11.508365, 0.0], [0.0, 0.0, 22.656021]], "positions": [[-1.533313, 9.147675, 7.0], [-3.066627, 10.623107, 8.32626], [-3.577731, 8.557503, 9.65252], [2.044418, 8.262416, 7.0], [0.511104, 9.737848, 8.32626], [-0.0, 7.672244, 9.65252], [5.622149, 7.377157, 7.0], [4.088835, 8.852589, 8.32626], [3.577731, 6.786985, 9.65252], [9.19988, 6.491898, 7.0], [7.666566, 7.96733, 8.32626], [7.155462, 5.901727, 9.65252], [-0.511104, 5.60664, 7.0], [-2.044418, 7.082071, 8.32626], [-2.555522, 5.016468, 9.65252], [3.066627, 4.721381, 7.0], [1.533313, 6.196812, 8.32626], [1.022209, 4.131209, 9.65252], [6.644358, 3.836122, 7.0], [5.111044, 5.311553, 8.32626], [4.59994, 3.24595, 9.65252], [10.222088, 2.950863, 7.0], [8.688775, 4.426294, 8.32626], [8.177671, 2.360691, 9.65252], [0.511105, 2.065604, 7.0], [-1.022209, 3.541036, 8.32626], [11.755402, 1.475432, 9.65252], [4.088836, 1.180345, 7.0], [2.555522, 2.655777, 8.32626], [2.044418, 0.590173, 9.65252], [7.666567, 0.295086, 7.0], [6.133253, 1.770518, 8.32626], [-1.022209, 11.21328, 9.65252], [4.59994, 10.918193, 7.0], [9.710984, 0.885259, 8.32626], [2.555522, 10.328021, 9.65252], [-5.111044, 10.032934, 7.0], [0.0, 0.0, 8.32626], [6.133253, 9.442762, 9.65252], [4.739571, 7.842244, 12.92852], [3.632178, 9.760304, 14.238464], [2.524786, 7.842243, 15.656021], [8.06175, 5.924183, 12.92852], [6.954357, 7.842244, 14.238464], [5.846964, 5.924182, 15.656021], [-1.904786, 7.842244, 12.92852], [-3.012179, 9.760304, 14.238464], [-4.119572, 7.842243, 15.656021], [1.417392, 5.924183, 12.92852], [0.31, 7.842244, 14.238464], [-0.797393, 5.924182, 15.656021], [4.739571, 4.006122, 12.92852], [3.632178, 5.924183, 14.238464], [2.524786, 4.006122, 15.656021], [8.06175, 2.088061, 12.92852], [6.954357, 4.006122, 14.238464], [5.846964, 2.088061, 15.656021], [11.383929, 0.17, 12.92852], [10.276536, 2.088061, 14.238464], [9.169143, 0.17, 15.656021], [-1.904786, 4.006122, 12.92852], [-3.012179, 5.924183, 14.238464], [9.169143, 4.006122, 15.656021], [1.417393, 2.088061, 12.92852], [0.31, 4.006122, 14.238464], [-0.797393, 2.088061, 15.656021], [4.739571, 0.17, 12.92852], [3.632179, 2.088061, 14.238464], [2.524786, 0.17, 15.656021], [1.417392, 9.760305, 12.92852], [6.954357, 0.17, 14.238464], [-0.797393, 9.760304, 15.656021], [-5.226965, 9.760305, 12.92852], [0.31, 0.17, 14.238464], [5.846964, 9.760304, 15.656021]]}, "relaxed": {"symbols": ["Se", "Pt", "Se", "Se", "Pt", "Se", "Se", "Pt", "Se", "Se", "Pt", "Se", "Se", "Pt", "Se", "Se", "Pt", "Se", "Se", "Pt", "Se", "Se", "Pt", "Se", "Se", "Pt", "Se", "Se", "Pt", "Se", "Se", "Pt", "Se", "Se", "Pt", "Se", "Se", "Pt", "Se", "Se", "Pt", "Te", "Se", "Pt", "Te", "Se", "Pt", "Te", "Se", "Pt", "Te", "Se", "Pt", "Te", "Se", "Pt", "Te", "Se", "Pt", "Te", "Se", "Pt", "Te", "Se", "Pt", "Te", "Se", "Pt", "Te", "Se", "Pt", "Te", "Se", "Pt", "Te"], "cell": [[13.288715, 0.0, 0.0], [-6.644358, 11.508365, 0.0], [0.0, 0.0, 22.719224]], "positions": [[-1.530443, 9.1486, 7.002031], [-3.066732, 10.621669, 8.335067], [-3.578799, 8.556501, 9.666537], [2.046301, 8.259353, 7.000982], [0.514032, 9.736632, 8.331898], [0.002435, 7.671359, 9.667378], [5.622127, 7.37744, 7.003649], [4.089102, 8.85154, 8.335253], [3.571226, 6.783143, 9.66391], [9.200427, 6.496295, 7.00152], [7.665859, 7.968686, 8.33508], [7.145753, 5.901012, 9.653664], [-0.511895, 5.609641, 7.000753], [-2.045148, 7.084817, 8.334015], [-2.557761, 5.025165, 9.658581], [3.063055, 4.719545, 7.000408], [1.532565, 6.195243, 8.334238], [1.021184, 4.130987, 9.665425], [6.642978, 3.836566, 7.0], [5.108356, 5.312713, 8.329497], [4.59798, 3.238403, 9.650301], [10.223776, 2.952753, 7.001841], [8.689943, 4.428494, 8.326864], [8.179288, 2.365557, 9.642377], [0.507844, 2.065741, 7.003572], [-1.021785, 3.542995, 8.333549], [11.757398, 1.483677, 9.662322], [4.085622, 1.178036, 7.003018], [2.553566, 2.654094, 8.332434], [2.047656, 0.587119, 9.666242], [7.668938, 0.293223, 7.000686], [6.131687, 1.768568, 8.326084], [-1.012949, 11.206538, 9.655497], [4.6016, 10.915887, 7.004336], [9.713296, 0.885252, 8.329683], [2.561275, 10.330656, 9.659936], [-5.110578, 10.033644, 7.005763], [0.000234, -0.000553, 8.338], [6.130797, 9.442612, 9.668675], [4.741615, 7.843588, 12.985766], [3.632707, 9.76015, 14.295182], [2.522406, 7.843208, 15.718326], [8.073508, 5.925469, 12.995813], [6.954715, 7.844166, 14.294198], [5.846219, 5.926773, 15.714295], [-1.901646, 7.841874, 12.985398], [-3.013562, 9.759501, 14.294559], [-4.118926, 7.841392, 15.713756], [1.41727, 5.92701, 12.985324], [0.309775, 7.841867, 14.296293], [-0.795312, 5.92344, 15.719224], [4.73942, 4.01606, 12.998926], [3.631404, 5.925886, 14.297563], [2.524099, 4.00858, 15.717437], [8.05988, 2.083134, 13.006419], [6.954996, 4.007382, 14.301294], [5.845328, 2.088137, 15.714238], [11.381185, 0.162348, 12.987194], [10.279027, 2.086726, 14.298281], [9.168728, 0.167986, 15.714151], [-1.899501, 4.000917, 12.991172], [-3.010719, 5.923791, 14.29762], [9.17171, 4.005556, 15.715179], [1.41445, 2.093775, 12.984874], [0.311528, 4.005976, 14.296403], [-0.794947, 2.087931, 15.714161], [4.732475, 0.175254, 12.994402], [3.630752, 2.088618, 14.296995], [2.524117, 0.169572, 15.711714], [1.41071, 9.754051, 12.990212], [6.952909, 0.167511, 14.300178], [-0.799826, 9.756689, 15.717104], [-5.225169, 9.761086, 12.981128], [0.310339, 0.169129, 14.292344], [5.846271, 9.760301, 15.71168]]}}, "notes_on_the_results": {"warnings": ["One barrier is too near zero for this method to settle the type of alignment."]}, "run_times": ["r²SCAN+rVV10 relaxation of a free sheet in VASP, on 9×9 k-points (3 atoms): 258 s on 16 vCPUs (Intel Xeon).", "r²SCAN and HSE06 bands of a free sheet in VASP, on 12×12 k-points, 2 runs (3 atoms): 87 to 101 s each on 16 vCPUs (AMD EPYC, Intel Xeon).", "r²SCAN bands of a free sheet with spin–orbit coupling in VASP, on 24×24 k-points, 2 runs (3 atoms): 111 to 518 s each on 16 vCPUs (AMD EPYC).", "r²SCAN+rVV10 relaxation of a free sheet in VASP, on 8×8 k-points (3 atoms): 278 s on 16 vCPUs (AMD EPYC).", "r²SCAN+rVV10 search for the stack's spacing in VASP, on 2×2 k-points (75 atoms): 1,329 s on 60 vCPUs (AMD EPYC).", "r²SCAN+rVV10 relaxation of the stack in VASP, on 2×2 k-points (75 atoms): 1,117 s on 60 vCPUs (AMD EPYC).", "r²SCAN+rVV10 energy and dipole of the stack in VASP, on 2×2 k-points (75 atoms): 489 s on 60 vCPUs (Intel Xeon).", "r²SCAN+rVV10 energy and dipole of the stack's lower sheet in VASP, on 2×2 k-points (39 atoms): 332 s on 60 vCPUs (AMD EPYC).", "r²SCAN+rVV10 energy and dipole of the stack's upper sheet in VASP, on 2×2 k-points (36 atoms): 314 s on 60 vCPUs (AMD EPYC)."]}